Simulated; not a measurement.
{"formula": "B2O3", "space_group": "Cmc2_1", "property": "point defect", "of": {"defect": "interstitial O"}, "method": {"name": "r²SCAN supercell at one k-point, searched from several starting structures in PBEsol, corrected for its size, and set against HSE06's band edges", "program": "VASP 6.6.1, with our DFT code for the band edges and the permittivity, and pydefect 0.10.1 for the correction"}, "notes": ["Charges from +2 to −2 were calculated, in a supercell of 120 atoms whose images lie 10.0 Å apart. There, at one mean-value k-point, away from Γ, VASP relaxed 19 defect structures with PBEsol, and then, with r²SCAN, the best at each charge that the defect held. A relaxation stops, often at its first step in the second functional, once it is predicted to gain under 4 meV more in the first or 8 meV in the second, and that gain is counted. One that runs out of steps may have up to 50 meV left. The size correction (after Kumagai and Oba) uses a static permittivity of 6.1 to 6.3 by axis.", "The remaining notes are on the crystal's structure and ground state.", "The measured crystal that matches it was made under high pressure, and may be only metastable at normal pressure.", "A real form can lie above another if it is made at high pressure or temperature. DFT can also misrank two forms, as r²SCAN puts rutile above anatase, and hcp Co above bcc.", "The gap in r²SCAN is typically 20 to 30% too narrow, by our tests."], "caution": "Some of these results are doubtful; see the notes after them.", "structure": {"cell": {"a": 7.809, "b": 4.617, "c": 4.132}, "sites": [["B", "8b", 0.1651, 0.1591, 0], ["O", "4a", 0, 0.2453, 0.9325], ["O", "8b", 0.2091, 0.1304, 0.3505]], "relaxed_in": "r²SCAN", "starting_structure": "a measured one from the Crystallography Open Database"}, "values": {"host_band_gap_eV": 10.64, "stable_charges": [2, 1, 0, -2], "transition_levels": [{"charges": "+2/+1", "above_valence_band_eV": 0.26, "below_conduction_band_eV": 10.37}, {"charges": "+1/0", "above_valence_band_eV": 2.61, "below_conduction_band_eV": 8.03}, {"charges": "0/-2", "above_valence_band_eV": 4.4, "below_conduction_band_eV": 6.23}], "formation_energy_with_fermi_level_at_valence_band_top_eV": {"+2": 1.96, "+1": 2.22, "0": 4.83, "-1": 9.39, "-2": 13.64}, "formation_energy_with_fermi_level_in_mid_gap_eV": 3.0, "growth_for_these_energies": {"favours_the_defect": "most", "chemical_potentials_from_elements_at_0_K_eV": {"O": -1.1}, "in_equilibrium_with": ["O₂ gas at 1000 K and 1 bar"]}, "opposite_growth": {"chemical_potentials_from_elements_at_0_K_eV": {"O": -4.09}, "in_equilibrium_with": ["solid B₆O from the Materials Project"], "adds_to_formation_energy_eV": 2.99}, "unpaired_electrons": {"+2": 0, "+1": 1, "0": 0, "-2": 0}, "capture_of_a_carrier": {"charge_before": 0, "captures": "electron", "zero_phonon_line_eV": 6.08, "relaxation_energy_eV": 5.75, "mean_phonon_energy_meV": 102, "huang_rhys_factor": 56.5, "classical_barrier_to_nonradiative_capture_eV": 0.0, "emission_peak_if_radiative_eV": null, "emission_width_at_300_K_eV": null}}, "ground_state": {"method": "r²SCAN", "program": "our DFT code", "energy_above_hull_meV_per_atom": 11, "magnetic_order": "none"}, "notes_on_the_results": {"notes": ["Aligned by the mean electrostatic potential, HSE06's valence-band top lies 0.94 eV below r²SCAN's, and its conduction-band bottom 0.34 eV above r²SCAN's, whose gap is 9.35 eV with the supercell's settings. Unless it is said below, a deep level stays put while those edges move, so its depth changes by that edge's shift.", "The level (0/−2) takes more than one electron at once (negative U), and there the charge −1 lies 0.16 eV higher.", "At a charge of −2, it has 2 B at 1.38 to 1.42 Å, and one O atom has moved 0.8 Å away from it. At a charge of 0, it has 1 B at 1.37 Å and 1 O at 1.41 Å. At a charge of +1, with one unpaired electron and 70% of the atoms' spin on one O, it has 1 O at 1.36 Å. At a charge of +2, it has 1 O at 1.31 Å.", "From its element at 0 K, whatever else that would form, it costs 1.10 eV less.", "At a charge of 0 the defect can capture an electron from the conduction-band bottom, which frees 6.08 eV. The atoms then move, by 6.2 amu^½ Å in mass-weighted distance, and give 5.75 eV to phonons, so the emission peaks at 0.33 eV. Of that relaxation, 0.39 eV is the correction for the cell's size, mostly for the ions' polarisation beyond it. The motion and its forces are only those within the cell. By the forces that set off that motion, the phonons' mean energy is 102 meV, and so the Huang–Rhys factor is 56. That makes the band 1.80 eV wide at half its height in the cold, and 1.84 eV at 300 K. The two states' parabolas cross 0.00 eV up, which is the classical barrier to capture without light. Any error in HSE06's gap passes into these energies. This capture is at the level (0/−1), 4.56 eV above the valence-band top and 6.08 eV below the conduction-band bottom. That isn't among the levels above, since the state at a charge of −1 misses being stable by 0.16 eV where it comes nearest. In that state, with one unpaired electron and 65% of the atoms' spin on one O, it has 1 B at 1.38 Å. Stiff modes rule the phonons' mean energy, so the Huang–Rhys factor is a lower bound. By these energies so much of what the capture frees goes to phonons that it would hardly give light, so its peak and width are only for information. The electron is taken from its band's edge, though by this method it first traps itself in this crystal, by 2.28 eV, which would lower the zero-phonon line by as much. In our tests in GaN, this method's emission peaks were 0.15 to 0.9 eV too low.", "That near the valence-band top, and at so high a charge, (+2/+1) may not lie in the gap at all, given the error of the correction for the cell's size.", "O₂ is taken as no richer than at 1000 K and 1 bar, and all else is at 0 K. With the Fermi level less than 3.82 eV below the conduction-band bottom its energy is below zero, so it would form until it had pushed the Fermi level back.", "The level (+2/+1) lies inside r²SCAN's own valence band, and would leave the gap if it moved with that edge to HSE06's. By this method, the last hole at a charge of +2 is bound hardly more deeply, if at all, than one that traps itself in the perfect crystal, which gains 1.02 eV with its self-interaction avoided. So it may belong or pass to the host, and that charge may not be stable. Each charge's spin was chosen at a k-point that splits degenerate levels, and in PBEsol unless another came close there, so a higher one may be the true one. Only its likeliest places were calculated, so a lower one may have been missed. Only the nearest neighbours are listed, so longer bonds may be left out. HSE06 often makes so wide a gap too narrow, by a few tenths of an eV or, in the widest, by over 2 eV, so levels may lie further from one edge or both than is given, and one just inside the true gap may be missed. The edges' error also passes into the formation energies of charged states, and of those with a shallow or localised carrier.", "The remaining notes are on the crystal's structure and ground state.", "The crystal lies 11 meV per atom above another structure of this formula, a measured one (COD 1510796) in space group P3_121."], "on_the_method": {"known_error": "This sort of defect wasn't checked systematically, but donors' levels deeper than 0.1 eV were 0.4 eV from measured ones on average, and anion vacancies' 0.6 eV; formation energies were 0.5 eV off for Schottky and Frenkel pairs, nearly all in halides, and a like calculation of neutral oxygen vacancies was 0.8 eV off."}}, "run_times": {"this_property": ["Our DFT code, r²SCAN single point (10 atoms, 120 k-points): 6 s on 4 vCPUs (AMD EPYC).", "Our DFT code, HSE06 single point with band energies (10 atoms, 64 k-points, bands at 4 k-points): 16 s on 16 vCPUs (AMD EPYC).", "Our DFT code, r²SCAN single point with band energies (10 atoms, 7×7×7 k-mesh, bands at 4 k-points): 8 s on 4 vCPUs (AMD EPYC).", "Our DFT code, r²SCAN DFPT Γ-point phonons, permittivity and Born charges with their ground state (10 atoms, 120 k-points, further k-points of its own for the field's response): 11 s on 16 vCPUs (AMD EPYC).", "pydefect, finite-size charge corrections, 19 runs: 2 to 6 s each on 4 vCPUs, summing to 55 s.", "Its runs, timed or not, include those on the perfect crystal, and any on an element, but not those behind its hull of competing phases."]}}